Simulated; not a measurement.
{"formula": "Y4Co3In16", "space_group": "P4/mmm", "property": "magnetic ground state among collinear orders", "method": {"name": "r²SCAN", "program": "dft", "known_error": "On metals of V to Ni other than oxides and halides in our tests, it told rightly whether a magnet has a net moment or is an antiferromagnet in 82 of 96, made strong magnets' net moments 14% too large on average, and gave moments to 13 of 22 that have no magnetic order. Its competing phases and elements may have used any of our builds. Put on one zero, their energies agreed within 0.13 meV per atom in nine of ten, but about one magnetic run in fifty ended in another state."}, "notes": ["The moments are spins alone, and a site's is that within a sphere whose radius is about 0.4 of its atom's shortest bond.", "A label such as Co2 counts that element's sites, in the structure's order.", "r²SCAN puts the magnetic metals Cr, Fe and Co too low in energy beside many of their compounds, so one that has been made can seem unstable, most of all where that element is among its competing phases.", "Plain r²SCAN's moments in the antiferromagnetic metals that we tested were about right where the measured ones are large, but 1 to 2 μB too high where those are about 2 μB or less. Plain r²SCAN also gives moments, small or large, to many metals that have no magnetic order."], "caution": "Some of these results are doubtful; see the notes after them.", "structure": {"cell": {"a": 6.514, "c": 12.1}, "sites": [["Y", "4i", 0, 0.5, 0.196], ["Co", "1a", 0, 0, 0], ["Co", "2e", 0, 0.5, 0.5], ["In", "2g", 0, 0, 0.2099], ["In", "2h", 0.5, 0.5, 0.1948], ["In", "4j", 0.2719, 0.2719, 0], ["In", "8r", 0.2503, 0.2503, 0.3823]], "relaxed_in": "r²SCAN", "starting_structure": "a guess, made by putting other elements into another crystal's structure, and relaxing or resizing it with learned potentials"}, "values": {"magnetic_order": "antiferromagnetic", "kind_of_order_is_decided_in_this_method": false, "net_moment_μB_per_formula_unit": 0.0, "site_moments_μB": {"Co2": [0.58, -0.58]}, "list_of_orders": [{"order": "the ground state's order (spins opposed in all of the Co2–Co2 pairs at 4.60 Å and none at 12.12 Å)", "energy_meV_per_magnetic_atom": -0.4}, {"order": "spins opposed in all of the Co2–Co2 pairs at 4.60 Å and all at 12.12 Å", "energy_meV_per_magnetic_atom": -0.3}, {"order": "no moments", "energy_meV_per_magnetic_atom": 0}]}, "ground_state": {"method": "r²SCAN", "program": "dft", "energy_above_hull_meV_per_atom": 34}, "notes_on_the_results": {"notes": ["By their coarse meshes of k-points, the list's energies can be several meV off.", "The magnetic order is undecided, since the lowest states are too close to rank with confidence. The values are for one of them. Spins are opposed in all of the Co2–Co2 pairs at 4.61 Å and in none at 6.51 Å. The spins form alternating (100) layers, 3.3 Å apart. Only some starts reach its moments, and DFT often gives such a metal moments that the real one lacks, so this one's may not be real.", "This is the lowest state found from ten collinear starts. The list's distances and energies, per magnetic atom, are from rougher runs with fewer k-points, on the structure relaxed from parallel spins. With the two compared states relaxed and with the full k-points, this state lies 1.2 meV per magnetic atom below the state without moments. The atoms that count as magnetic here are 2/3 of the Co."]}}